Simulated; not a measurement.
{"material": "ZrO2 with Mg on 3.12% of the cation sites and compensating vacancies on 1.56% of the O sites, as a (111) film at -1% biaxial strain", "wanted": "its permittivity, stiffness and piezoelectric constants", "series": ["Fluorite oxides with 1 Mg on cation sites and 1 anion vacancy, in a cell of 32 formula units, as a (111) film at -1% strain: the host changes", "ZrO2 with 1 X on cation sites and 1 anion vacancy, in a cell of 32 formula units, as a (111) film at -1% strain: the element X changes", "ZrO2 with 1 Mg on cation sites and 1 anion vacancy, in a cell of 32 formula units, as a (111) film: the strain changes"], "method": "Plane-wave PAW DFT in our DFT code, at 0 K, in a neutral periodic cell of 32 formula units, Zr31MgO63, with a smooth cutoff centred at 570 eV (510 in HSE06). Structures were searched with the learned potential PET-MAD, and relaxed on the forces of r²SCAN+rVV10. The cations are in one fixed quasi-random arrangement. Vacancies and guest anions are on the lowest sites that a search of each stress-free phase found. The search for the tetragonal phase leans against forms in which Hf and Zr lose their eighth bond, so such a form can lie lower. The film is a bulk cell with no surfaces, whose plane is held at this strain from the same composition's stress-free polar phase (positive is tensile). It can stretch and shear out of that plane. The other phases are clamped to that plane, each in the lowest of the orientations that fit it best. One that wasn't found may last in an orientation that fits less well. Values in r²SCAN, PBEsol and LDA are each relaxed again in that functional, on its own lattice. Gaps are between the last filled and the first empty level on four k-points that include Γ, after a search for lower electronic states, and HSE06's are on the r²SCAN+rVV10 structures. Optical permittivities and Born charges are by perturbation theory, on k-points that our DFT code refines. The ions' harmonic response, the stiffness and the Berry phases are by finite differences on the k-point (¼, ¼, ¼).", "definitions": "Permittivities are relative and at fixed strain, stiffnesses are at fixed field, and piezoelectric constants are the proper ones. All are those of one domain, with no part from moving walls, hopping defects or a change of phase. Axes 1, 2 and 3 are x, y and z, which lie along or near each cell's a, b and c. In the polar phase a is the long axis, and c points along the polarisation as counted from the fluorite structure. The tetragonal phase has a cell like the fluorite's, and its fourfold axis is that of its largest shift, which is usually a. d33f is along the normal of the film, with the plane across it clamped. A mean is a third of the trace. Stiffnesses are the slopes of the stress in the strained state, and C13 is that of σ3. The effective polar frequency is that at which one vibration with all the Born charges' strength would give the ions' part of the permittivity. The shifts are means along axis 3, for a field or a strain along it, and linearity is tested only there. Coordinations are Hoppe's effective ones.", "known_errors": ["Mean errors of r²SCAN+rVV10 against measurements at room temperature, with marks that were set beforehand: monoclinic and polar fluorites' static permittivity, 17% on 4 values (mark 25%); bulk yttria-stabilised zirconia's static permittivity, 21% on 4 values (mark 20%) and 44% on 1 change with doping, which misses; doped tetragonal and cubic films' static permittivity, 41% on 6 values (mark 25%), which misses; yttria-stabilised zirconia's optical permittivity, 9% on 1 value (mark 10%).", "For HfO2 and its alloys alone, the sizes were off by these amounts: static permittivity −31 to +145% (8 values).", "For ZrO2 and its alloys alone, the sizes were off by these amounts: static permittivity −11 to +27% (6 values); optical permittivity +9% (1 value).", "Laboratories differ by up to about half on these permittivities. Stiffnesses, piezoelectric constants, strained films and uncompensated vacancies weren't checked against measurements.", "Against denser k-meshes, in one or two doped cells, the semilocal permittivities, stiffnesses and e33 moved by 0.2% at most, and the shears' e by under 2%, but the one k-point splits tetragonal HfO2's two equal principal values by up to 6%.", "In 16 polar cells VASP, along our DFT code's patterns of shifts, differed on average by 2.9% in the ions' part of ε33, 3.7% in e33 and 0.6% in C33.", "In 3 doped hafnias, the standard deviation between two or three quasi-random arrangements was 0 to 2% in the monoclinic phase's mean static permittivity, 1 to 5% in the polar one's, 18 to 39% in the tetragonal one's and 7 to 43% in e33.", "In 5 doped zirconias, the standard deviation between two or three quasi-random arrangements was 0 to 1% in the monoclinic phase's mean static permittivity, 1 to 10% in the polar one's, 2 to 7% in the tetragonal one's and 3 to 32% in e33."], "phases": {"polar orthorhombic (Pca2₁)": {"mean_static_permittivity": {"r²SCAN+rVV10": 24.3, "r²SCAN": 25.0, "PBEsol": 25.6, "LDA": 24.0}, "static_permittivity_normal_to_the_film": {"r²SCAN+rVV10": 25.3, "r²SCAN": 26.1, "PBEsol": 26.6, "LDA": 24.9}, "static_permittivity_11_22_33": {"r²SCAN+rVV10": [20.6, 25.3, 27.0], "r²SCAN": [21.1, 26.3, 27.7], "PBEsol": [21.8, 27.2, 27.7], "LDA": [20.5, 25.3, 26.3]}, "mean_optical_permittivity": {"r²SCAN+rVV10": 4.98, "r²SCAN": 4.96, "PBEsol": 5.43, "LDA": 5.41}, "e33_C_per_m2": {"r²SCAN+rVV10": -1.71, "r²SCAN": -1.51, "PBEsol": -1.61, "LDA": -1.9}, "e31_C_per_m2": {"r²SCAN+rVV10": -1.31, "r²SCAN": -1.55, "PBEsol": -1.21, "LDA": -0.89}, "e32_C_per_m2": {"r²SCAN+rVV10": -1.87, "r²SCAN": -1.85, "PBEsol": -1.76, "LDA": -1.73}, "e15_C_per_m2": {"r²SCAN+rVV10": -0.21, "r²SCAN": -0.26, "PBEsol": -0.21, "LDA": -0.14}, "e24_C_per_m2": {"r²SCAN+rVV10": 0.71, "r²SCAN": 0.71, "PBEsol": 0.75, "LDA": 0.77}, "d33f_pm_per_V": {"r²SCAN+rVV10": -2.8, "r²SCAN": -3.15, "PBEsol": -2.7, "LDA": -2.31}, "C11_C22_C33_GPa": {"r²SCAN+rVV10": [382, 383, 374], "r²SCAN": [362, 382, 379], "PBEsol": [370, 370, 363], "LDA": [402, 388, 372]}, "C23_C13_C12_GPa": {"r²SCAN+rVV10": [128, 119, 153], "r²SCAN": [128, 111, 142], "PBEsol": [128, 119, 151], "LDA": [135, 135, 171]}, "C44_C55_C66_GPa": {"r²SCAN+rVV10": [83, 85, 120], "r²SCAN": [82, 79, 115], "PBEsol": [78, 80, 114], "LDA": [82, 88, 122]}, "gap_eV": {"r²SCAN+rVV10": 4.01, "r²SCAN": 4.07, "PBEsol": 3.59, "LDA": 3.57, "HSE06": 5.15}, "lattice_constants_A": {"r²SCAN+rVV10": [5.24, 5.047, 5.075], "r²SCAN": [5.256, 5.058, 5.09], "PBEsol": [5.227, 5.038, 5.064], "LDA": [5.183, 5.004, 5.024]}, "what_explains_them_in_r²SCAN+rVV10": {"angles_deg": [89.2, 89.3, 89.2], "volume_per_cation_site_A3": 33.55, "density_g_per_cm3": 5.971, "by_element": {"Mg": {"coordination": 5.5, "bond_A": 2.097, "bader_charge_e": 1.77, "mean_born_charge_e": 2.27, "shift_against_O_pm_per_MV_per_cm": 1.24, "shift_against_O_pm_per_percent_of_strain": -2.13}, "Zr": {"coordination": 6.7, "bond_A": 2.137, "bader_charge_e": 2.69, "mean_born_charge_e": 5.34, "shift_against_O_pm_per_MV_per_cm": 0.92, "shift_against_O_pm_per_percent_of_strain": -1.21}, "O": {"coordination": 3.4, "bond_A": 2.135, "bader_charge_e": -1.35, "mean_born_charge_e": -2.66}}, "mean_stress_in_the_plane_GPa": -3.3, "anions'_mean_polar_shift_A": 0.281, "vacancies'_and_guest_anions'_sites": [{"what": "anion vacancy", "bonded_sites": ["Mg", "Zr", "Zr"], "nearest_dopant_A": 2.0}], "effective_polar_frequency_per_cm": 309, "ions'_part_of_the_permittivity_33": {"linear": 22.1, "between fields of ±1 MV/cm": 22.1}, "with_the_ions_clamped": {"e33_C_per_m2": 0.62, "C33_GPa": 426}, "ions'_part_of_e33_C_per_m2": {"linear": -2.33, "between strains of ±0.5%": -2.34}}}, "tetragonal (P4₂/nmc)": {"orientation": "It has its fourfold axis at about 55° to the film's normal.", "mean_static_permittivity": {"r²SCAN+rVV10": 48.7, "r²SCAN": 59.5, "PBEsol": 52.7, "LDA": 39.3}, "static_permittivity_normal_to_the_film": {"r²SCAN+rVV10": 61.3, "r²SCAN": 79.3, "PBEsol": 66.5, "LDA": 44.6}, "static_permittivity's_principal_values": {"r²SCAN+rVV10": [19.1, 46.3, 80.7], "r²SCAN": [18.9, 53.0, 106.7], "PBEsol": [20.5, 49.7, 87.9], "LDA": [21.1, 40.4, 56.5]}, "mean_optical_permittivity": {"r²SCAN+rVV10": 5.03, "r²SCAN": 5.0, "PBEsol": 5.5, "LDA": 5.51}, "gap_eV": {"r²SCAN+rVV10": 4.52, "r²SCAN": 4.55, "PBEsol": 3.95, "LDA": 3.88, "HSE06": 5.64}, "lattice_constants_A": {"r²SCAN+rVV10": [5.186, 5.07, 5.072], "r²SCAN": [5.213, 5.083, 5.085], "PBEsol": [5.166, 5.059, 5.06], "LDA": [5.102, 5.02, 5.022]}, "share_of_Hf_and_Zr_with_eight_bonds_of_those_that_vacancies_allow": {"r²SCAN+rVV10": 1.0, "r²SCAN": 1.0, "PBEsol": 1.0, "LDA": 1.0}, "what_explains_them_in_r²SCAN+rVV10": {"angles_deg": [89.0, 89.9, 89.6], "volume_per_cation_site_A3": 33.33, "density_g_per_cm3": 6.009, "by_element": {"Mg": {"coordination": 5.1, "bond_A": 2.099, "bader_charge_e": 1.77, "mean_born_charge_e": 2.32, "shift_against_O_pm_per_MV_per_cm": 4.27}, "Zr": {"coordination": 6.7, "bond_A": 2.154, "bader_charge_e": 2.69, "mean_born_charge_e": 5.41, "shift_against_O_pm_per_MV_per_cm": 2.31}, "O": {"coordination": 3.4, "bond_A": 2.152, "bader_charge_e": -1.35, "mean_born_charge_e": -2.7}}, "mean_stress_in_the_plane_GPa": -1.1, "anions'_mean_tetragonal_shift_along_a_b_c_A": [0.25, 0.01, 0.01], "vacancies'_and_guest_anions'_sites": [{"what": "anion vacancy", "bonded_sites": ["Mg", "Zr", "Zr", "Zr"], "nearest_dopant_A": 2.0}], "effective_polar_frequency_per_cm": 207, "ions'_part_of_the_permittivity_33": {"linear": 59.0, "between fields of ±1 MV/cm": 58.5}}}, "monoclinic (P2₁/c)": {"orientation": "It has its long axis (when stress-free) at about 55° to the film's normal, its twofold axis at about 55° to the film's normal and the normal within its acute angle.", "mean_static_permittivity": {"r²SCAN+rVV10": 25.5, "r²SCAN": 25.0, "PBEsol": 26.1}, "static_permittivity_normal_to_the_film": {"r²SCAN+rVV10": 24.1, "r²SCAN": 23.6, "PBEsol": 24.7}, "static_permittivity's_principal_values": {"r²SCAN+rVV10": [17.7, 24.8, 34.0], "r²SCAN": [17.4, 23.9, 33.7], "PBEsol": [18.7, 24.8, 34.8]}, "mean_optical_permittivity": {"r²SCAN+rVV10": 4.83, "r²SCAN": 4.79, "PBEsol": 5.24}, "gap_eV": {"r²SCAN+rVV10": 4.29, "r²SCAN": 4.34, "PBEsol": 3.85, "HSE06": 5.42}, "lattice_constants_A": {"r²SCAN+rVV10": [5.09, 5.16, 5.346], "r²SCAN": [5.096, 5.184, 5.381], "PBEsol": [5.078, 5.159, 5.345]}, "no_value": {"LDA": "It relaxed to a structure nearer to the tetragonal phase. It ended 0.11 Å rms from the pure tetragonal phase, with 0 atoms over 0.7 Å from its sites, and 7% of the way to the antipolar phase."}, "what_explains_them_in_r²SCAN+rVV10": {"angles_deg": [85.1, 88.0, 89.6], "volume_per_cation_site_A3": 34.95, "density_g_per_cm3": 5.731, "by_element": {"Mg": {"coordination": 4.8, "bond_A": 2.076, "bader_charge_e": 1.77, "mean_born_charge_e": 2.28, "shift_against_O_pm_per_MV_per_cm": 0.49}, "Zr": {"coordination": 6.3, "bond_A": 2.13, "bader_charge_e": 2.69, "mean_born_charge_e": 5.3, "shift_against_O_pm_per_MV_per_cm": 0.53}, "O": {"coordination": 3.2, "bond_A": 2.132, "bader_charge_e": -1.35, "mean_born_charge_e": -2.65}}, "mean_stress_in_the_plane_GPa": 1.0, "vacancies'_and_guest_anions'_sites": [{"what": "anion vacancy", "bonded_sites": ["Mg", "Zr", "Zr"], "nearest_dopant_A": 2.0}], "effective_polar_frequency_per_cm": 293, "ions'_part_of_the_permittivity_33": {"linear": 13.2, "between fields of ±1 MV/cm": 13.2}}}}, "changes": {"from": "ZrO2 with Mg on 3.12% of the cation sites and compensating vacancies on 1.56% of the O sites, as a (111) film at 0% biaxial strain", "the polar phase's static permittivity normal to the film": {"r²SCAN+rVV10": -0.1, "r²SCAN": 0.0, "PBEsol": -0.1, "LDA": -0.2, "methods_agree_on_the_sign": "too close to tell"}, "the polar phase's e33, in C/m²": {"r²SCAN+rVV10": -0.21, "r²SCAN": -0.17, "PBEsol": -0.2, "LDA": -0.27, "methods_agree_on_the_sign": "yes"}, "the polar phase's d33 with its plane clamped, in pm/V": {"r²SCAN+rVV10": -0.78, "r²SCAN": -0.77, "PBEsol": -0.82, "LDA": -0.9, "methods_agree_on_the_sign": "yes"}, "the tetragonal phase's static permittivity normal to the film, with its fourfold axis at about 55° to the film's normal": {"r²SCAN+rVV10": 15.8, "r²SCAN": 27.7, "PBEsol": 18.8, "LDA": 6.4, "methods_agree_on_the_sign": "yes"}, "the monoclinic phase's static permittivity normal to the film, with its long axis (when stress-free) at about 55° to the film's normal, its twofold axis at about 55° to the film's normal and the normal within its acute angle": {"r²SCAN+rVV10": -0.8, "r²SCAN": -0.1, "PBEsol": 0.6, "methods_agree_on_the_sign": "no", "note": "In at least one method the other case's monoclinic cell is far from its pure phase."}}, "r²SCAN+rVV10_structure_of_the_polar_phase": {"cell_A": [[10.48, 0.078, 0.065], [0.062, 10.094, 0.065], [0.062, 0.078, 10.15]], "fractional_positions": {"Mg": "0.9698 0.9693 0.9845", "Zr": "0.9840 0.9927 0.5023; 0.0144 0.7599 0.7534; 0.0140 0.7612 0.2498; 0.9863 0.4883 0.9987; 0.9837 0.4962 0.5039; 0.0141 0.2547 0.7499; 0.0112 0.2661 0.2675; 0.7669 0.9897 0.7503; 0.7712 0.9911 0.2441; 0.7348 0.7587 0.0021; 0.7342 0.7611 0.4998; 0.7657 0.4895 0.7521; 0.7649 0.4928 0.2483; 0.7385 0.2522 0.0021; 0.7329 0.2581 0.5004; 0.4831 0.9907 0.0011; 0.4834 0.9917 0.5005; 0.5159 0.7592 0.7507; 0.5159 0.7611 0.2529; 0.4905 0.4960 0.9980; 0.4850 0.4934 0.4982; 0.5183 0.2583 0.7495; 0.5174 0.2577 0.2508; 0.2607 0.9879 0.7547; 0.2613 0.9889 0.2516; 0.2301 0.7622 0.0023; 0.2332 0.7601 0.5009; 0.2643 0.4950 0.7466; 0.2655 0.4928 0.2452; 0.2522 0.2637 0.9889; 0.2368 0.2596 0.4995", "O": "0.8629 0.8485 0.8708; 0.8828 0.8536 0.6227; 0.8677 0.8588 0.3748; 0.8765 0.8432 0.1251; 0.9352 0.5848 0.8181; 0.8149 0.5908 0.5710; 0.9324 0.5901 0.3199; 0.8150 0.5831 0.0649; 0.8695 0.3508 0.8769; 0.8825 0.3551 0.6255; 0.8662 0.3586 0.3786; 0.8897 0.3517 0.1276; 0.9331 0.0857 0.8072; 0.8137 0.0884 0.5663; 0.9357 0.0913 0.3199; 0.8361 0.0927 0.0709; 0.6144 0.8942 0.8755; 0.6325 0.8946 0.6248; 0.6168 0.8955 0.3743; 0.6319 0.8967 0.1247; 0.6818 0.6576 0.8203; 0.5643 0.6620 0.5663; 0.6836 0.6605 0.3190; 0.5655 0.6612 0.0719; 0.6189 0.3922 0.8738; 0.6336 0.3949 0.6240; 0.6162 0.3942 0.3734; 0.6383 0.3913 0.1237; 0.6827 0.1577 0.8215; 0.5649 0.1599 0.5693; 0.6860 0.1607 0.3173; 0.5676 0.1565 0.0701; 0.3663 0.8558 0.8768; 0.3812 0.8558 0.6265; 0.3672 0.8556 0.3767; 0.3818 0.8556 0.1258; 0.4340 0.5904 0.8161; 0.3158 0.5900 0.5671; 0.4321 0.5889 0.3150; 0.3146 0.5859 0.0646; 0.3727 0.3606 0.8694; 0.3845 0.3552 0.6217; 0.3658 0.3566 0.3708; 0.3907 0.3568 0.1199; 0.4270 0.0952 0.8253; 0.3144 0.0908 0.5737; 0.4313 0.0904 0.3201; 0.3056 0.0907 0.0714; 0.1151 0.8904 0.8764; 0.1318 0.8955 0.6263; 0.1160 0.8938 0.3770; 0.1309 0.8945 0.1275; 0.1834 0.6601 0.8204; 0.0665 0.6608 0.5711; 0.1851 0.6603 0.3194; 0.0691 0.6499 0.0753; 0.1212 0.3934 0.8743; 0.1346 0.3936 0.6242; 0.1166 0.3995 0.3750; 0.1342 0.3626 0.1224; 0.1777 0.1564 0.8314; 0.0652 0.1634 0.5651; 0.1801 0.1602 0.3175"}}, "notes_on_the_results": {"doubts": ["In every method the monoclinic cell lies 36 to 45% of the way from the pure phase to the tetragonal phase, so its permittivity can be far from an undistorted one's."]}, "run_times": ["one phase's search with PET-MAD, and its r²SCAN+rVV10 relaxations in our DFT code, 3 runs (95 atoms): 528 to 604 s each on 4 vCPUs (AMD EPYC).", "one phase's search with PET-MAD, and its r²SCAN+rVV10 relaxations in our DFT code, 3 runs (95 atoms): 597 to 859 s each on 8 vCPUs (AMD EPYC).", "one phase's r²SCAN+rVV10 relaxations in our DFT code as a clamped film, with starts and steps from PET-MAD, 3 runs (95 atoms): 283 to 920 s each on 8 vCPUs (Intel Xeon).", "r²SCAN+rVV10 relaxations and responses to fields and strains, for 3 phases, in our DFT code (95 atoms): 2,114 s on 16 vCPUs (AMD EPYC).", "the phases relaxed again in r²SCAN, in our DFT code, with steps from PET-MAD (95 atoms): 262 s on 8 vCPUs (AMD EPYC).", "r²SCAN relaxations and responses to fields and strains, for 3 phases, in our DFT code (95 atoms): 1,134 s on 16 vCPUs (AMD EPYC).", "the phases relaxed again in PBEsol, in our DFT code, with steps from PET-MAD (95 atoms): 165 s on 8 vCPUs (AMD EPYC).", "PBEsol relaxations and responses to fields and strains, for 3 phases, in our DFT code (95 atoms): 1,062 s on 16 vCPUs (AMD EPYC).", "the phases relaxed again in LDA, in our DFT code, with steps from PET-MAD (95 atoms): 416 s on 8 vCPUs (Intel Xeon).", "LDA relaxations and responses to fields and strains, for 2 phases, in our DFT code (95 atoms): 625 s on 16 vCPUs (AMD EPYC).", "HSE06 single points in our DFT code, with a search for lower electronic states (95 atoms): 537 s on 16 vCPUs (AMD EPYC)."]}